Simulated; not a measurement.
{"formula": "Zr2Ni", "space_group": "I4/mcm", "property": "the elastic constants, and the bulk, shear and Young's moduli", "method": {"name": "small strains, starting from the crystal as relaxed in rVV10", "program": "VASP 6.6.1", "run_in": "rVV10", "as_run": ["VASP strained the relaxed crystal, in rVV10."], "in_general": "The cell is strained slightly along each independent direction, its atoms are relaxed, and the elastic constants are read from the stresses, in the ground state's own method and magnetic order. The moduli are Hill's means for a dense polycrystal at 0 K. They say how a perfect crystal gives at first, and nothing of when it yields or breaks. Our DFT code, VASP or ABINIT gives the forces and stresses, and our own scripts fit the constants to them. Outside our DFT code they also relax the atoms, and they correct VASP's stress for its cutoff."}, "notes": ["VASP strained the relaxed crystal, in rVV10."], "structure": {"cell": {"a": 6.536, "c": 5.273}, "sites": [["Zr", "8h", 0.163, 0.663, 0], ["Ni", "4a", 0, 0, 0.25]], "relaxed_in": "rVV10", "starting_structure": "a measured one from the Crystallography Open Database"}, "values": {"bulk_modulus_in_GPa": 121, "shear_modulus_in_GPa": 21, "Young's_modulus_in_GPa": 59}, "notes_on_the_results": {"notes": ["Elastic constants in GPa (atoms relaxed under strains of about 2%, x along a and y in the plane of a and b): C₁₁ = 161, C₁₂ = 126, C₁₃ = 89.9, C₃₃ = 160, C₄₄ = 24.1, C₆₆ = 9.7.", "A polycrystal, by Hill's mean: bulk modulus 121 GPa, shear modulus 20.9 GPa, Young's modulus 59.4 GPa, Poisson's ratio 0.42."]}, "run_times": {"this_calculation": ["The learned potential PET-OMat, finite-difference Hessian to precondition DFT's relaxation, 4 runs (6 atoms): 8 to 10 s each on 4 vCPUs (AMD EPYC), summing to 36 s.", "VASP, rVV10 relaxation in a fixed cell for the elastic constants, 4 runs (6 atoms, 13×13×13 k-mesh, 3 steps): 13 to 23 min each on 16 vCPUs, summing to 73 min.", "Together these used 19 vCPU-hours."]}}